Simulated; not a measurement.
{"formula": "Sr2MgWO6", "space_group": "I4/m", "property": "effective masses", "method": {"name": "r²SCAN without spin–orbit coupling or phonons, as the bare bands' conductivity masses, averaged over each edge's carriers at 300 K", "program": "The DFT code and BoltzTraP2 26.3.1", "known_error": "In our tests against HSE06 with spin–orbit coupling, r²SCAN's mean masses were 8% off for the electrons of 12 semiconductors and 13% off for the holes of nine, which were mostly too light."}, "notes": ["A carrier's mass is the harmonic mean over directions.", "The distance to the next band is the least at one k-point, among the states within 0.1 eV of the edge.", "Coordinates of k are in the reciprocal axes of the conventional cell.", "The remaining notes are on the crystal's structure and ground state.", "In a wide-gap oxide of Ti, V, Nb, Ta, Mo or W, the gap in r²SCAN is typically 0 to 15% below the measured edge of absorption, by our tests."], "values": {"electron_mass_mₑ": 1.3, "electron_masses_by_direction_mₑ": {"in the ab plane": 1.7, "along c": 0.92}, "electron_density_of_states_mass_mₑ": 3.2, "effective_density_of_conduction_states_at_300_K_per_cm3": 1.4e+20, "conduction_bottom_at": "zone-boundary point k = (0.5, 0.5, 0)", "distance_to_the_next_conduction_band_eV": 0.3, "hole_mass_mₑ": 2.2, "hole_masses_by_direction_mₑ": {"in the ab plane": 3.2, "along c": 1.4}, "hole_density_of_states_mass_mₑ": 8.3, "effective_density_of_valence_states_at_300_K_per_cm3": 6e+20, "valence_top_at": "near k = (0.17, 0.17, 0)", "distance_to_the_next_valence_band_eV": 0.0}, "structure": {"cell": {"a": 5.57, "c": 7.971}, "sites": [["Sr", "4d", 0, 0.5, 0.25], ["Mg", "2a", 0, 0, 0], ["W", "2b", 0, 0, 0.5], ["O", "4e", 0, 0, 0.259], ["O", "8h", 0.2237, 0.2946, 0]], "relaxed_in": "r²SCAN", "starting_structure": "a calculated one from the Materials Project"}, "ground_state": {"method": "r²SCAN", "program": "dft", "energy_above_hull_meV_per_atom": 0, "magnetic_order": "none"}, "run_times": {"this_property": ["r²SCAN single point with band energies, 2 runs (10 atoms, 4×4×4 k-mesh): 5 s (bands at 1 k-point) and 13 s (bands at 67 k-points) on 4 vCPUs (AMD EPYC).", "r²SCAN single point with band energies, 4 runs (10 atoms, 4×4×4 k-mesh): from 4 s (bands at 264 k-points) to 11 s (bands at 320 k-points) on 16 vCPUs, summing to 30 s.", "BoltzTraP2, band interpolation and Boltzmann transport (10 atoms, 9 bands, 593 irreducible k-points): 10 s on 4 vCPUs (Intel Xeon).", "Together these used 9.9 vCPU-minutes."]}}